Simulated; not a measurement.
{"formula": "C6H12Cl2GeSe2", "space_group": "Cmc2_1", "property": "effective masses", "method": {"name": "r²SCAN+rVV10 without spin–orbit coupling or phonons, as the bare bands' conductivity masses, averaged over each edge's carriers at 300 K", "program": "The DFT code and BoltzTraP2 26.3.1", "known_error": "In our tests against HSE06 with spin–orbit coupling, r²SCAN's mean masses were 8% off for the electrons of 12 semiconductors and 13% off for the holes of nine, which were mostly too light."}, "notes": ["A carrier's mass is the harmonic mean over directions.", "The distance to the next band is the least at one k-point, among the states within 0.1 eV of the edge.", "Values are capped at 50 mₑ. A heavier mass is only rough, and the interpolation's noise can make it far too light.", "Coordinates of k are in the reciprocal axes of the conventional cell.", "The remaining notes are on the crystal's structure and ground state.", "The gap in r²SCAN+rVV10 is typically 20 to 30% too narrow, by our tests."], "values": {"electron_mass_mₑ": 1.4, "electron_masses_by_direction_mₑ": {"along c": 0.63, "along a": 2.7, "along b": 5.1}, "electron_density_of_states_mass_mₑ": 2.3, "effective_density_of_conduction_states_at_300_K_per_cm3": 8.8e+19, "conduction_bottom_at": "zone-boundary point k = (0, 1, 0)", "distance_to_the_next_conduction_band_eV": 0.11, "hole_mass_mₑ": 0.56, "hole_masses_by_direction_mₑ": {"along a": 0.19, "along c": 16, "along b": "over 50"}, "hole_density_of_states_mass_mₑ": 4.6, "effective_density_of_valence_states_at_300_K_per_cm3": 2.5e+20, "valence_top_at": "near k = (0.5, 0, 0)", "distance_to_the_next_valence_band_eV": 0.0}, "structure": {"cell": {"a": 8.985, "b": 11.466, "c": 10.561}, "sites": [["Ge", "4a", 0, 0.0764, -0.003], ["C", "4a", 0, 0.2236, 0.5844], ["C", "4a", 0, 0.4255, 0.2939], ["C", "8b", 0.1446, 0.3796, 0.3491], ["C", "8b", 0.1447, 0.2846, 0.6169], ["H", "4a", 0, 0.1423, 0.6398], ["H", "4a", 0, 0.1959, 0.4852], ["H", "4a", 0, 0.4017, 0.1932], ["H", "4a", 0, 0.4791, 0.7974], ["H", "8b", 0.1504, 0.2845, 0.3481], ["H", "8b", 0.1475, 0.3112, 0.716], ["H", "8b", 0.2394, 0.2274, 0.5983], ["H", "8b", 0.2389, 0.413, 0.2948], ["Se", "8b", 0.1866, 0.4297, 0.5239], ["Cl", "4a", 0, 0.0931, 0.2169], ["Cl", "4a", 0, 0.2727, 0.9522]], "relaxed_in": "r²SCAN+rVV10", "starting_structure": "a measured one from the Crystallography Open Database"}, "ground_state": {"method": "r²SCAN+rVV10", "program": "dft", "energy_above_hull_meV_per_atom": 98, "magnetic_order": "none"}, "notes_on_the_results": {"notes": ["Holes, whose edge lies at a point near k = (0.5, 0, 0): 0.19 mₑ along a, 16.5 along c and 610 along b, with a harmonic mean of 0.56. Their density-of-states mass, with all bands and valleys, is 4.58 mₑ. At the edge's own wavevector, the next band lies 0.07 eV lower. Among the states within 0.1 eV of the edge, that vertical distance falls to zero."]}, "run_times": {"this_property": ["r²SCAN+rVV10 single point with band energies, 6 runs (46 atoms, 24 k-points): from 22 s (bands at 26 k-points) to 2.5 min (bands at 320 k-points) on 16 vCPUs (AMD EPYC), summing to 8.4 min.", "BoltzTraP2, band interpolation and Boltzmann transport (46 atoms, 5 bands, 668 irreducible k-points): 9 s on 4 vCPUs (Intel Xeon).", "Together these used 2.3 vCPU-hours."]}}